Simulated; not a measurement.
{"formula": "V2Ru3Rh3", "space_group": "Pmmm", "property": "Bader charges", "method": {"name": "r²SCAN, with Bader's analysis of the density", "program": "our DFT code", "known_error": "In our tests on over 100 crystals, our DFT code's and VASP's mean charges of an element differed by 0.01 e in the median, and by about 0.3 e at most, in perchlorates, where our DFT code's match a calculation with all the electrons."}, "notes": ["Sites are numbered by element in the order of the structure's list, and are given only where an element's atoms differ by 0.05 e or more.", "A Bader charge is not an oxidation state: in a salt it's usually smaller, and in an alloy it also counts how the atoms share the space.", "Our own script averages the atoms' charges, and gives any maximum of the density on a bond between two like atoms of a non-metal or metalloid to those atoms.", "Electrons between the atoms, as in an electride, count as an atom's unless the density has a maximum there."], "caution": "The crystal's structure or ground state is in some doubt; see the notes after the results.", "structure": {"cell": {"a": 3.773, "b": 3.777, "c": 7.543}, "sites": [["V", "2q", 0, 0, 0.2478], ["Ru", "1b", 0.5, 0, 0], ["Ru", "1d", 0.5, 0, 0.5], ["Ru", "1e", 0, 0.5, 0], ["Rh", "1g", 0, 0.5, 0.5], ["Rh", "2t", 0.5, 0.5, 0.2508]], "relaxed_in": "r²SCAN", "starting_structure": "a calculated one from the Alexandria database"}, "values": {"mean_charges_e": {"V": 1.24, "Ru": -0.3, "Rh": -0.53}, "charges_of_unlike_sites_e": {"Ru1": -0.32, "Ru2": -0.25, "Ru3": -0.33}, "mean_basin_volumes_Å3": {"V": 9.1, "Ru": 14.8, "Rh": 15.0}}, "ground_state": {"method": "r²SCAN", "program": "our DFT code", "energy_above_hull_meV_per_atom": 47, "magnetic_order": "ferromagnetic", "kind_of_order_is_decided_in_this_method": false}, "notes_on_the_results": {"notes": ["The remaining notes are on the crystal's structure and ground state.", "The magnetic order is undecided, since the lowest states are too close to rank with confidence. DFT often gives a metal weak moments that the real one lacks, so this one's may not be real."]}, "run_times": {"this_property": ["Our DFT code, r²SCAN single point with Bader charges (8 atoms, 800 k-points, spin-polarised): 40 s on 16 vCPUs (AMD EPYC)."]}}